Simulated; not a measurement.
{"formula": "Ba2Mg12Ge7", "space_group": "P-3", "property": "electric field gradients and quadrupole couplings", "method": {"name": "r²SCAN", "program": "dft", "known_error": "In our tests on 74 crystals, 83 quadrupole couplings of various elements lay typically 10% from the measured ones, and within 25% four times in five, though small ones can be far off."}, "notes": ["The gradients are for atoms at rest. Vzz is the tensor's principal value of largest size. A coupling is the size of eQVzz/h, for the isotope's tabulated quadrupole moment Q (Stone, IAEA, INDC(NDS)-0833, 2021). A site's number counts its element's sites in the structure's order."], "caution": "Some of these results are doubtful; see the notes after them.", "structure": {"cell": {"a": 11.098, "c": 4.438}, "sites": [["Ba", "2d", "1/3", "2/3", 0.2423], ["Mg", "6g", 0.0503, 0.4285, 0.7479], ["Mg", "6g", 0.1099, 0.2535, 0.2403], ["Ge", "1a", 0, 0, 0], ["Ge", "6g", 0.1133, 0.7038, 0.7445]], "relaxed_in": "r²SCAN", "starting_structure": "a calculated one from the Alexandria database"}, "values": {"sites": {"Ba": {"Vzz_1e21_V_per_m2": -5.73, "asymmetry": 0.0, "isotope": "137Ba", "quadrupole_coupling_size_MHz": 32.7, "highest_NQR_line_MHz": 16.3}, "Mg1": {"Vzz_1e21_V_per_m2": -0.45, "asymmetry": 0.72, "Vzz_axis": "at right angles to c", "isotope": "25Mg", "quadrupole_coupling_size_MHz": 2.15, "highest_NQR_line_MHz": 0.596}, "Mg2": {"Vzz_1e21_V_per_m2": 1.24, "asymmetry": 0.47, "Vzz_axis": "at 85° to its shortest bond (to Ge)", "isotope": "25Mg", "quadrupole_coupling_size_MHz": 5.98, "highest_NQR_line_MHz": 1.73}, "Ge1": {"Vzz_1e21_V_per_m2": 5.29, "asymmetry": 0.0, "isotope": "73Ge", "quadrupole_coupling_size_MHz": 25.0, "highest_NQR_line_MHz": 4.17}, "Ge2": {"Vzz_1e21_V_per_m2": 2.65, "asymmetry": 0.98, "isotope": "73Ge", "quadrupole_coupling_size_MHz": 12.5, "highest_NQR_line_MHz": 1.92}}}, "ground_state": {"method": "r²SCAN", "program": "dft", "energy_above_hull_meV_per_atom": 15, "magnetic_order": "none"}, "notes_on_the_results": {"notes": ["Where the asymmetry is near 1, Vzz's sign and axis say little.", "The remaining notes are on the crystal's structure and ground state.", "In r²SCAN, a gap as narrow as this crystal's is often half the real one, or less."]}, "run_times": {"this_property": ["r²SCAN single point with electric field gradients (21 atoms, 84 k-points): 12 s on 16 vCPUs (AMD EPYC)."]}}